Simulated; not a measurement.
{"formula": "Ti6Co5", "space_group": "Cmmm", "property": "relaxed structure and formation energy", "method": {"name": "r²SCAN", "program": "dft", "known_error": "On magnetic metals in our tests, it missed measured formation enthalpies by 0.08 eV per atom and volumes by 2% on average. Its competing phases and elements may have used any of our builds. Put on one zero, their energies agreed within 0.13 meV per atom in nine of ten, but about one magnetic run in fifty ended in another state."}, "notes": ["A learned potential took the relaxation's first steps, and DFT finished it. No distortion of lower symmetry was looked for, except any that an order of spins or orbitals brings, so the crystal may be unstable against one.", "The hull is built from a list of measured and predicted phases of these elements, in the same method. Most of those were relaxed by a learned potential and then loosely by DFT, which in a few left the potential's cell as it was.", "In our tests the cohesive energies of 22 transition metals missed by 0.4 eV per atom on average, and a compound carries its elements' errors in proportion.", "The states at the Fermi level are averaged over about 0.1 eV.", "A label such as Ti1 counts that element's sites, in the structure's order.", "The formation energy is relative to ω-Ti (lower in r²SCAN than its usual form) and ferromagnetic fcc Co (lower in r²SCAN than its usual form).", "Our list of phases has no other structure of this formula, so none was compared.", "r²SCAN puts the magnetic metals Cr, Fe and Co too low in energy beside many of their compounds, so one that has been made can seem unstable, most of all where that element is among its competing phases. In our tests, the formation energies of CoSb, Co₂P, Zr₂Co, HfCo₂, FeGe, FeSi and Cr₃Si lay about 0.1 to 0.2 eV per atom above measured ones, but those of Pt's alloys with Cr or Fe (CrPt₃, FePt, FePt₃ and Fe₃Pt) lay about as far below.", "r²SCAN can give a metal moments that are too large, or that the real one lacks, and can choose the wrong order."], "values": {"formation_energy_eV_per_atom": -0.27, "energy_above_hull_meV_per_atom": 101, "cohesive_energy_eV_per_atom": 4.97, "band_gap_eV": 0.0, "states_at_fermi_level_per_eV_per_atom": 0.7, "unenhanced_sommerfeld_coefficient_mJ_per_K2_per_mol_of_atoms": 1.66, "density_g_per_cm3": 6.26, "volume_Å3_per_atom": 14.03, "magnetic_order": "ferromagnetic", "kind_of_order_is_decided_in_this_method": true, "net_moment_μB_per_formula_unit": 2.43, "dimensions_of_bonding": 3, "is_polar": false, "nearest_neighbours_Å": {"Ti–Co": 2.52}, "neighbours": {"Ti1": "6 Co (2 at 2.57, 2 at 2.59 and 2 at 2.61 Å) and 6 Ti (1 at 2.84, 4 at 2.91 and 1 at 3.08 Å)", "Ti2": "7 Co at 2.52 to 2.60 Å and 6 Ti at 2.90 to 3.04 Å", "Co1": "8 Ti (4 at 2.52 and 4 at 2.59 Å) and 4 Co at 2.97 Å", "Co2": "8 Ti (4 at 2.58, 2 at 2.60 and 2 at 2.61 Å) and 6 Co (2 at 2.92, 2 at 2.96 and 2 at 2.97 Å)", "Co3": "8 Ti (2 at 2.54, 4 at 2.55 and 2 at 2.57 Å) and 4 Co (2 at 2.86 and 2 at 2.96 Å) [distorted anticuboctahedron]"}, "lowest_mixture_of_other_formulas": [{"formula": "TiCo", "space_group": "Pm-3m", "share_of_atoms": 0.909, "formation_energy_eV_per_atom": -0.408, "structure_is_from": "the Materials Project"}, {"formula": "Ti", "share_of_atoms": 0.091}], "energy_above_that_mixture_meV_per_atom": 101}, "structure": {"cell": {"a": 4.176, "b": 12.497, "c": 5.913}, "sites": [["Ti", "4k", 0, 0, 0.2601], ["Ti", "8n", 0, 0.3384, 0.2547], ["Co", "2b", 0.5, 0, 0], ["Co", "4i", 0, 0.1686, 0], ["Co", "4j", 0, 0.1715, 0.5]], "relaxed_in": "r²SCAN", "before_relaxation": {"source": "a calculated one from the Alexandria database", "space_group": "Cmmm", "cell": {"a": 4.153, "b": 12.412, "c": 5.927}, "sites": [["Ti", "4k", 0, 0, 0.2597], ["Ti", "8n", 0, 0.3383, 0.2537], ["Co", "2b", 0.5, 0, 0], ["Co", "4i", 0, 0.1693, 0], ["Co", "4j", 0, 0.1705, 0.5]]}}, "run_times": {"relaxation_and_ground_state": ["The learned potential PET-OMat, first guess at the structure, which DFT may not use (11 atoms): 13 s on 4 vCPUs (AMD EPYC).", "r²SCAN single point, 2 runs (11 atoms, spin-polarised): 30 s (72 k-points) and 54 s (192 k-points, light settings) on 4 vCPUs (AMD EPYC).", "r²SCAN relaxation (11 atoms, 270 k-points, spin-polarised, 6 steps): 4 s on one H100 GPU.", "r²SCAN relaxation, 4 runs (spin-polarised): from 28 s (22 atoms, 150 k-points, 6 steps) to 2.5 min (44 atoms, 72 k-points, 5 steps) on 16 vCPUs (AMD EPYC), summing to 6.1 min.", "r²SCAN single point, 9 runs (11 atoms): from 11 s (192 k-points, light settings) to 4.2 min (576 k-points, spin-polarised) on 4 vCPUs, summing to 8.2 min.", "r²SCAN single point, 23 runs (spin-polarised): from 10 s (22 atoms, 96 k-points, light settings) to 2.3 min (44 atoms, 144 k-points) on 16 vCPUs (AMD EPYC), summing to 16 min.", "r²SCAN single point with band energies (11 atoms, 576 k-points, bands at 244 k-points, spin-polarised): 5.8 min on 4 vCPUs (Intel Xeon Platinum 8259CL).", "Together these used 7.1 vCPU-hours and 4 s of an H100."]}}